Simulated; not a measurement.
{"formula": "Na4P3", "space_group": "Cmcm", "property": "phonon spectrum", "method": {"name": "harmonic phonons by finite displacements in r²SCAN", "program": "The DFT code for the forces and phonopy 4.13 for the interpolation, with our own scripts for the force constants and sums", "known_error": "In our tests on crystals that r²SCAN makes metals without moments, the entropy at 298 K was typically 2% from the measured one and at worst 13% too low (13 crystals), the highest optical frequency at Γ, without any longitudinal shift, typically 4% and at worst 14% (14), and the zone's boundary wasn't tested."}, "notes": ["The force constants are from frozen waves at 6 distinct wavevectors, on a superlattice that is at least 8 Å across. The softest waves were calculated again with more k-points.", "The electrons are smeared by 0.15 eV, which weakens any anomaly that comes from the Fermi surface.", "On a superlattice under 10 Å across the displacements may be off by 5% or more, since it has few of the long waves on which they rest.", "The sums over the modes are given whether or not the crystal survives to each temperature, and leave out anharmonicity, thermal expansion and the electrons' part.", "The k-points can move a metal's low modes far: in our tests a denser mesh raised one by half in one metal, and made a large imaginary one real in another.", "An instability that the Fermi surface causes between the calculated wavevectors could be missed, as could a weak one to a uniform strain.", "The Debye temperature is that of a Debye spectrum with the same mean frequency, and can lie far from the usual one, which rests on the sound waves.", "The dispersion's lines are in the reciprocal axes of the conventional cell, and run from Γ up to the wave that doubles the primitive cell. A point with * is interpolated, which is least sure for the lowest branches, and can make a real mode imaginary. On a superlattice under 10 Å across, a low mode with * can be off by half or more, as one was in our test of HfVGe.", "Wavevectors q are in the reciprocal axes of the conventional cell. After ≡ comes the shortest equivalent one."], "values": {"has_imaginary_modes": false, "highest_frequency_cm-1": 480, "optical_frequencies_at_gamma_cm-1": [69, 76, 80, 81, 92, 96, 111, 114, 117, 123, 135, 138, 146, 154, 157, 163, 166, 173, 175, 177, 181, 182, 191, 193, 195, 195, 196, 197, 199, 206, 208, 221, 230, 246, 257, 416, 438, 461, 480], "frequencies_at_zone_boundary_cm-1": {"q = (0, 0, 1/2)": [36, 36, 41, 41, 60, 60, 91, 91, 116, 116, 117, 117, 122, 122, 135, 135, 160, 160, 163, 163, 175, 175, 181, 181, 188, 188, 193, 193, 195, 195, 200, 200, 203, 203, 226, 226, 251, 251, 423, 423, 474, 474], "q = (1, 0, 0) ≡ (0, 1, 0)": [45, 70, 73, 92, 92, 96, 105, 108, 126, 128, 130, 133, 139, 139, 139, 141, 144, 148, 150, 162, 164, 164, 172, 173, 174, 180, 183, 186, 190, 199, 199, 199, 207, 211, 228, 236, 237, 254, 416, 419, 470, 472], "q = (1/2, 1/2, 0)": [55, 57, 93, 95, 96, 105, 107, 112, 121, 121, 123, 129, 134, 138, 146, 148, 148, 148, 153, 158, 159, 165, 168, 172, 173, 174, 180, 189, 191, 195, 200, 207, 211, 214, 228, 232, 251, 252, 385, 403, 462, 468], "q = (1/2, 1/2, 1/2)": [56, 56, 92, 92, 102, 102, 109, 109, 120, 120, 132, 132, 134, 134, 145, 145, 148, 148, 158, 158, 160, 160, 170, 170, 175, 175, 185, 185, 192, 192, 203, 203, 213, 213, 230, 230, 252, 252, 394, 394, 466, 466], "q = (1, 0, 1/2) ≡ (0, 1, 1/2)": [60, 60, 87, 87, 95, 95, 104, 104, 126, 126, 129, 129, 136, 136, 145, 145, 147, 147, 155, 155, 165, 165, 172, 172, 178, 178, 185, 185, 199, 199, 199, 199, 206, 206, 233, 233, 246, 246, 419, 419, 472, 472]}, "dispersion_cm-1": {"(ζ, 0, 0)": {"ζ = 0": [0, 0, 0, 69, 76, 80, 81, 92, 96, 111, 114, 117, 123, 135, 138, 146, 154, 157, 163, 166, 173, 175, 177, 181, 182, 191, 193, 195, 195, 196, 197, 199, 206, 208, 221, 230, 246, 257, 416, 438, 461, 480], "ζ = 1/2*": [57, 59, 96, 100, 103, 105, 110, 115, 117, 120, 124, 126, 128, 130, 144, 146, 148, 152, 153, 157, 159, 159, 168, 173, 178, 179, 181, 188, 189, 196, 196, 201, 218, 219, 227, 230, 250, 252, 385, 403, 462, 468], "ζ = 1": [45, 70, 73, 92, 92, 96, 105, 108, 126, 128, 130, 133, 139, 139, 139, 141, 144, 148, 150, 162, 164, 164, 172, 173, 174, 180, 183, 186, 190, 199, 199, 199, 207, 211, 228, 236, 237, 254, 416, 419, 470, 472]}, "(0, ζ, 0)": {"ζ = 0": [0, 0, 0, 69, 76, 80, 81, 92, 96, 111, 114, 117, 123, 135, 138, 146, 154, 157, 163, 166, 173, 175, 177, 181, 182, 191, 193, 195, 195, 196, 197, 199, 206, 208, 221, 230, 246, 257, 416, 438, 461, 480], "ζ = 1/2*": [44, 54, 55, 65, 90, 93, 97, 98, 102, 104, 118, 122, 134, 140, 142, 149, 152, 157, 158, 160, 165, 165, 175, 178, 183, 186, 190, 193, 195, 197, 199, 199, 206, 207, 225, 233, 242, 255, 414, 431, 465, 477], "ζ = 1": [45, 70, 73, 92, 92, 96, 105, 108, 126, 128, 130, 133, 139, 139, 139, 141, 144, 148, 150, 162, 164, 164, 172, 173, 174, 180, 183, 186, 190, 199, 199, 199, 207, 211, 228, 236, 237, 254, 416, 419, 470, 472]}, "(0, 0, ζ)": {"ζ = 0": [0, 0, 0, 69, 76, 80, 81, 92, 96, 111, 114, 117, 123, 135, 138, 146, 154, 157, 163, 166, 173, 175, 177, 181, 182, 191, 193, 195, 195, 196, 197, 199, 206, 208, 221, 230, 246, 257, 416, 438, 461, 480], "ζ = 1/4*": [18, 20, 29, 58, 61, 81, 84, 95, 99, 113, 117, 119, 123, 131, 134, 142, 158, 158, 162, 166, 174, 177, 180, 181, 182, 190, 193, 195, 195, 196, 197, 201, 205, 205, 223, 229, 247, 255, 417, 432, 467, 479], "ζ = 1/2": [36, 36, 41, 41, 60, 60, 91, 91, 116, 116, 117, 117, 122, 122, 135, 135, 160, 160, 163, 163, 175, 175, 181, 181, 188, 188, 193, 193, 195, 195, 200, 200, 203, 203, 226, 226, 251, 251, 423, 423, 474, 474]}}, "density_of_states": {"bin_width_cm-1": 25, "percent_of_modes": [0, 1, 6, 7, 12, 13, 18, 18, 7, 6, 3, 0, 0, 0, 0, 1, 3, 0, 4, 0]}, "mean_frequency_cm-1": 182, "mean_frequency_by_element_cm-1": {"Na": 150, "P": 224}, "debye_temperature_of_the_mean_frequency_K": 349, "widest_gap_cm-1": 128, "branch_groups": [{"branches": 38, "range_cm-1": [0, 257], "kinetic_energy_percent": {"Na": 63, "P": 37}}, {"branches": 2, "range_cm-1": [385, 438], "kinetic_energy_percent": {"P": 98}}, {"branches": 2, "range_cm-1": [461, 480], "kinetic_energy_percent": {"P": 99}}], "zero_point_energy_meV_per_atom": 33.9, "vibrational_free_energy_meV_per_atom": {"50 K": 33, "100 K": 30, "200 K": 12, "298 K": -16, "600 K": -146, "1000 K": -377}, "vibrational_entropy_J_per_K_mol_atoms": {"50 K": 2.9, "100 K": 10.4, "200 K": 23.3, "298 K": 32.2, "600 K": 48.9, "1000 K": 61.5}, "isochoric_heat_capacity_J_per_K_mol_atoms": {"50 K": 6.5, "100 K": 15.2, "200 K": 21.3, "298 K": 23.1, "600 K": 24.5, "1000 K": 24.8}, "isochoric_specific_heat_at_298_K_J_per_g_K": 0.875, "mean_on_site_force_constant_N_per_m": {"Na": 34, "P": 120}, "rms_displacement_along_one_axis_at_298_K_Å": {"Na": 0.155, "P": 0.116}, "rms_displacement_along_one_axis_at_0_K_Å": {"Na": 0.075, "P": 0.058}, "rms_displacement_by_axis_at_298_K_Å": {"Na": {"a": 0.139, "b": 0.162, "c": 0.162}, "P": {"a": 0.117, "b": 0.121, "c": 0.11}}}, "structure": {"cell": {"a": 4.401, "b": 10.048, "c": 13.753}, "sites": [["Na", "4a", 0, 0, 0], ["Na", "4c", 0, 0.0116, 0.25], ["Na", "8f", 0, 0.3002, 0.1074], ["P", "4c", 0, 0.7165, 0.25], ["P", "8f", 0, 0.3973, 0.6159]], "relaxed_in": "r²SCAN", "starting_structure": "a calculated one from the Open Quantum Materials Database"}, "ground_state": {"method": "r²SCAN", "program": "dft", "energy_above_hull_meV_per_atom": 3, "magnetic_order": "none"}, "notes_on_the_results": {"notes": ["The zone's boundary is listed only where a wave doubles the cell. The softest mode there has 51% of its kinetic energy on Na and 49% on P, and moves the atoms mostly along b."]}, "run_times": {"this_property": ["r²SCAN single point (14 atoms, 192 k-points): 31 s on 4 vCPUs (Intel Xeon).", "r²SCAN single point, 78 runs: from 13 s (14 atoms, 192 k-points) to 1.9 min (28 atoms, 168 k-points) on 16 vCPUs, summing to 49 min.", "phonopy, phonon spectrum and thermal properties from given force constants (14 atoms): 2 s on 4 vCPUs (AMD EPYC).", "phonopy, phonon density of states from given force constants (14 atoms): 1 s on 4 vCPUs (AMD EPYC).", "phonopy, phonon dispersion from given force constants (14 atoms): 2 s on 4 vCPUs (AMD EPYC).", "Together these used 13 vCPU-hours."]}}